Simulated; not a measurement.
{"formula": "K2CdSn", "space_group": "Cmcm", "property": "relaxed structure and formation energy", "method": {"name": "r²SCAN", "program": "dft", "known_error": "On alloys and other crystals with few anions or none in our tests, it missed measured formation enthalpies by 0.05 eV per atom and volumes by 1.5% on average. Its competing phases and elements may have used any of our builds. Put on one zero, their energies agreed within 0.13 meV per atom in nine of ten, but about one magnetic run in fifty ended in another state."}, "notes": ["A learned potential took the relaxation's first steps, and DFT finished it. No distortion of lower symmetry was looked for, except any that an order of spins or orbitals brings, so the crystal may be unstable against one.", "The values with spin–orbit coupling rest on a further run, with no atom moved. All the others leave it out.", "The hull is built from a list of measured and predicted phases of these elements, in the same method. Most of those were relaxed by a learned potential and then loosely by DFT, which in a few left the potential's cell as it was.", "The formation energy is relative to bcc K, hcp Cd and grey Sn."], "caution": "Some of these results are doubtful; see the notes after them.", "structure": {"cell": {"a": 10.929, "b": 8.58, "c": 6.457}, "sites": [["K", "8g", 0.172, 0.3567, 0.25], ["Cd", "4a", 0, 0, 0], ["Sn", "4c", 0, 0.7364, 0.25]], "relaxed_in": "r²SCAN", "before_relaxation": {"source": "a calculated one from the Alexandria database", "space_group": "Cmcm", "cell": {"a": 10.961, "b": 8.603, "c": 6.516}, "sites": [["K", "8g", 0.1739, 0.3557, 0.25], ["Cd", "4a", 0, 0, 0], ["Sn", "4c", 0, 0.7322, 0.25]]}}, "values": {"formation_energy_eV_per_atom": -0.293, "energy_above_hull_meV_per_atom": 0, "cohesive_energy_eV_per_atom": 1.8, "band_gap_eV": 0.17, "gap_is_direct": false, "least_direct_gap_eV": 0.48, "density_g_per_cm3": 3.39, "volume_Å3_per_atom": 37.84, "magnetic_order": "none", "formation_energy_with_spin_orbit_eV_per_atom": -0.295, "band_gap_with_spin_orbit_eV": 0.18, "least_direct_gap_with_spin_orbit_eV": 0.48, "dimensions_of_bonding": 3, "is_polar": false, "nearest_neighbours_Å": {"Cd–Sn": 2.78, "K–Sn": 3.73}, "neighbours": {"K": "4 Sn (1 at 3.73, 1 at 3.76 and 2 at 3.82 Å), 7 K (5 at 3.76 to 4.08 and 2 at 4.62 Å) and 4 Cd (2 at 3.94 and 2 at 4.12 Å)", "Cd": "2 Sn at 2.78 Å (180° apart), 2 Cd at 3.23 Å and 8 K (4 at 3.94 and 4 at 4.12 Å)", "Sn": "2 Cd at 2.78 Å (71° apart) and 8 K (2 at 3.73, 2 at 3.76 and 4 at 3.82 Å)"}, "lowest_mixture_of_other_formulas": [{"formula": "K6CdSn2", "space_group": "R-3m", "share_of_atoms": 0.479, "formation_energy_eV_per_atom": -0.221, "structure_is_from": "Alexandria"}, {"formula": "KSn", "space_group": "I4_1/acd", "share_of_atoms": 0.287, "formation_energy_eV_per_atom": -0.374, "structure_is_from": "the Materials Project"}, {"formula": "K3Cd16", "space_group": "P4/nnc", "share_of_atoms": 0.234, "formation_energy_eV_per_atom": -0.122, "structure_is_from": "the Materials Project"}], "energy_above_that_mixture_meV_per_atom": -51}, "notes_on_the_results": {"notes": ["With a gap as narrow as this crystal's, r²SCAN can put the wrong valley lowest, as it does in Ge.", "Learned potentials relaxed some other structures of this formula and put them higher, and DFT didn't calculate them, so one may still be lower. The nearest is in space group P6_3/mmc, and is estimated to lie about 45 meV per atom higher.", "The relaxed crystal is itself among the listed phases, one from the Materials Project, and the Materials Project or the COD lists a sample in its space group.", "No moments survive from a start with parallel spins.", "The band gap is indirect, from the zone-boundary point k = (1, 0, 0) to Γ. The least direct gap lies at a point near k = (1, 0.15, 0). Here k is in the reciprocal axes of the conventional cell.", "In r²SCAN, a gap as narrow as this crystal's is often half the real one, or less."]}, "run_times": {"relaxation_and_ground_state": ["The learned potential PET-MAD, first guess at the structure, which DFT may not use (8 atoms): 9 s on 4 vCPUs (AMD EPYC).", "r²SCAN single point, 5 runs (8 atoms): from 8 s (36 k-points) to 22 s (192 k-points) on 4 vCPUs (Intel Xeon), summing to 75 s.", "r²SCAN relaxation (8 atoms, 72 k-points, 6 steps): 26 s on 4 vCPUs (Intel Xeon).", "r²SCAN relaxation (8 atoms, 144 k-points, 4 steps): 5 s on 16 vCPUs (AMD EPYC).", "r²SCAN single point with band energies (8 atoms, 105 k-points, bands at 96 k-points): 13 s on 16 vCPUs (Intel Xeon).", "r²SCAN single point with band energies, 2 runs (8 atoms, 105 k-points): 20 s (bands at 7 k-points) and 23 s (bands at 14 k-points) on 4 vCPUs (Intel Xeon).", "r²SCAN+SOC single point with band energies (8 atoms, 36 k-points, bands at 13 k-points): 9 s on 16 vCPUs (Intel Xeon).", "Together these used 17 vCPU-minutes."]}}